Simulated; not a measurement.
{"formula": "BaRuSn4", "space_group": "I4/mcm", "property": "electric field gradients and quadrupole couplings", "method": {"name": "r²SCAN", "program": "dft", "known_error": "In our tests on 74 crystals, 83 quadrupole couplings of various elements lay typically 10% from the measured ones, and within 25% four times in five, though small ones can be far off."}, "notes": ["The gradients are for atoms at rest. Vzz is the tensor's principal value of largest size. A coupling is the size of eQVzz/h, for the isotope's tabulated quadrupole moment Q (Stone, IAEA, INDC(NDS)-0833, 2021).", "Spin–orbit coupling is left out, which can move the gradients at and beside Sn. In our tests it moved some heavy elements' by next to nothing, and Bi's in Bi₂Se₃ by over half."], "caution": "Some of these results are doubtful; see the notes after them.", "values": {"sites": {"Ba": {"Vzz_1e21_V_per_m2": -12.3, "asymmetry": 0.0, "Vzz_axis": "along c (towards a neighbouring Ru)", "isotope": "137Ba", "quadrupole_coupling_size_MHz": 70.0, "highest_NQR_line_MHz": 35.0}, "Ru": {"Vzz_1e21_V_per_m2": 0.96, "asymmetry": 0.0, "isotope": "101Ru", "quadrupole_coupling_size_MHz": 10.7, "highest_NQR_line_MHz": 3.21}, "Sn": {"Vzz_1e21_V_per_m2": 16.0, "asymmetry": 0.38}}}, "structure": {"cell": {"a": 6.78, "c": 14.955}, "sites": [["Ba", "4c", 0, 0, 0], ["Ru", "4a", 0, 0, 0.25], ["Sn", "16l", 0.1591, 0.6591, 0.1709]], "relaxed_in": "r²SCAN", "starting_structure": "a guess, made by putting other elements into another crystal's structure, and relaxing or resizing it with learned potentials"}, "ground_state": {"method": "r²SCAN", "program": "dft", "energy_above_hull_meV_per_atom": 101, "magnetic_order": "none"}, "notes_on_the_results": {"notes": ["At Ru and Sn, a coarser mesh of k-points may change the gradient by up to a quarter, or by 0.04 × 10²¹ V/m² where it is small."]}, "run_times": {"this_property": ["r²SCAN single point with electric field gradients (12 atoms, 600 k-points): 18 s on 16 vCPUs (Intel Xeon).", "r²SCAN single point with electric field gradients (12 atoms, 256 k-points): 35 s on 4 vCPUs (Intel Xeon).", "Together these used 7.1 vCPU-minutes."]}}